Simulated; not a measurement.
{"formula": "Lu2Zr2O7", "space_group": "C2/m", "property": "Bader charges", "method": {"name": "r²SCAN, with Bader's analysis of the density", "program": "our DFT code", "known_error": "In our tests on over 100 crystals, our DFT code's and VASP's mean charges of an element differed by 0.01 e in the median, and by about 0.3 e at most, in perchlorates, where our DFT code's match a calculation with all the electrons."}, "notes": ["Sites are numbered by element in the order of the structure's list, and are given only where an element's atoms differ by 0.05 e or more.", "A Bader charge is not an oxidation state: in a salt it's usually smaller, and in an alloy it also counts how the atoms share the space.", "Our own script averages the atoms' charges, and gives any maximum of the density on a bond between two like atoms of a non-metal or metalloid to those atoms.", "The remaining notes are on the crystal's structure and ground state.", "The gap in r²SCAN is typically 20 to 30% too narrow, by our tests."], "values": {"mean_charges_e": {"Lu": 2.23, "Zr": 2.6, "O": -1.38}, "charges_of_unlike_sites_e": {"O1": -1.31, "O2": -1.42, "O3": -1.38}, "mean_basin_volumes_Å3": {"Lu": 12.9, "Zr": 11.6, "O": 17.8}}, "structure": {"cell": {"a": 6.856, "b": 9.274, "c": 5.538, "beta": 100}, "sites": [["Lu", "4g", 0, 0.3102, 0], ["Zr", "4i", 0.2572, 0, 0.3993], ["O", "2c", 0, 0, 0.5], ["O", "4i", 0.4422, 0, 0.7356], ["O", "8j", 0.2323, 0.1775, 0.1991]], "relaxed_in": "r²SCAN", "starting_structure": "a calculated one from the Alexandria database"}, "ground_state": {"method": "r²SCAN", "program": "our DFT code", "energy_above_hull_meV_per_atom": 133, "magnetic_order": "none"}, "notes_on_the_results": {"notes": ["The remaining notes are on the crystal's structure and ground state.", "Another structure of this formula, one built by analogy with a form of Gd₂Zr₂O₇, in space group Fd-3m, lies 26 meV per atom below the crystal."]}, "run_times": {"this_property": ["Our DFT code, r²SCAN single point with Bader charges (11 atoms, 240 k-points): 26 s on 4 vCPUs (AMD EPYC)."]}}